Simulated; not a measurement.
{"formula": "Ba6AuP2I3", "space_group": "C2/m", "property": "relaxed structure and formation energy", "method": {"name": "r²SCAN+rVV10", "program": "dft"}, "notes": ["A learned potential took the relaxation's first steps, and DFT finished it. No distortion of lower symmetry was looked for, except any that an order of spins or orbitals brings, so the crystal may be unstable against one.", "The values with spin–orbit coupling rest on a further run, with no atom moved and the spins started along c. All the others leave it out.", "In our tests the cohesive energies of 22 transition metals missed by 0.4 eV per atom on average, and a compound carries its elements' errors in proportion.", "A label such as Ba1 counts that element's sites, in the structure's order.", "Our list of phases has no other structure of this formula, so none was compared.", "Its band edges weren't searched for again with spin–orbit coupling, so its gap with that may be too wide. Its two gaps alone don't show whether spin–orbit coupling has inverted the bands."], "caution": "Some of these results are doubtful; see the notes after them.", "values": {"formation_energy_eV_per_atom": -1.504, "energy_above_hull_meV_per_atom": 39, "cohesive_energy_eV_per_atom": 3.89, "band_gap_eV": 0.0, "states_at_fermi_level_per_eV_per_atom": 0.09, "unenhanced_sommerfeld_coefficient_mJ_per_K2_per_mol_of_atoms": 0.22, "density_g_per_cm3": 5.04, "volume_Å3_per_atom": 40.2, "magnetic_order": "antiferromagnetic", "kind_of_order_is_decided_in_this_method": true, "net_moment_μB_per_formula_unit": 0.0, "formation_energy_with_spin_orbit_eV_per_atom": -1.502, "band_gap_with_spin_orbit_eV": 0.1, "dimensions_of_bonding": 3, "is_polar": false, "nearest_neighbours_Å": {"Ba–P": 3.18, "Ba–Au": 3.26, "Ba–I": 3.6}, "neighbours": {"Ba1": "2 P at 3.19 Å, 1 Au at 3.32 Å and 3 I (1 at 3.60 and 2 at 3.69 Å)", "Ba2": "2 P at 3.18 and 3.20 Å, 1 Au at 3.26 Å and 3 I (1 at 3.62, 1 at 3.69 and 1 at 3.70 Å)", "Au": "6 Ba (4 at 3.26 and 2 at 3.32 Å) [octahedron, angles 84 to 96°]", "P": "6 Ba (2 at 3.18, 2 at 3.19 and 2 at 3.20 Å)", "I1": "6 Ba (2 at 3.60 and 4 at 3.69 Å)", "I2": "6 Ba (2 at 3.62, 2 at 3.69 and 2 at 3.70 Å)"}, "lowest_mixture_of_other_formulas": [{"formula": "Ba2PI", "space_group": "R-3m", "share_of_atoms": 0.667, "formation_energy_eV_per_atom": -1.711, "structure_is_by_analogy": true}, {"formula": "Ba2AuI", "space_group": "R-3m", "share_of_atoms": 0.333, "formation_energy_eV_per_atom": -1.208, "structure_is_from": "OQMD"}], "energy_above_that_mixture_meV_per_atom": 39}, "structure": {"cell": {"a": 8.228, "b": 14.146, "c": 8.738, "beta": 108.43}, "sites": [["Ba", "4i", 0.2748, 0, 0.7925], ["Ba", "8j", 0.238, 0.1701, 0.2043], ["Au", "2a", 0, 0, 0], ["P", "4g", 0, 0.3332, 0], ["I", "2d", 0, 0.5, 0.5], ["I", "4h", 0, 0.1677, 0.5]], "relaxed_in": "r²SCAN+rVV10", "before_relaxation": {"source": "a calculated one from the Alexandria database", "space_group": "C2/m", "cell": {"a": 8.308, "b": 14.376, "c": 8.871, "beta": 108.3}, "sites": [["Ba", "4i", 0.279, 0, 0.7963], ["Ba", "8j", 0.2409, 0.1731, 0.2036], ["Au", "2a", 0, 0, 0], ["P", "4g", 0, 0.3333, 0], ["I", "2d", 0, 0.5, 0.5], ["I", "4h", 0, 0.1661, 0.5]]}}, "notes_on_the_results": {"notes": ["The hull is built from a list of measured and predicted phases of these elements, in the same method. Most of those were relaxed by a learned potential and then loosely by DFT, which in a few left the potential's cell as it was. Unlike the crystal, the competing phases and elements weren't searched for opposed orders of spins that no one atom holds, which could lower some of them.", "The states at the Fermi level are averaged over about 0.1 eV. Its bands overlap so little that this average may be what gives it most of them, so they and the Sommerfeld coefficient are only rough.", "Through its 2 P and 3 I, each Ba shares edges with 8 Ba, and corners with 9 Ba (Ba–P/I–Ba 81 to 180°). That count leaves out Au.", "The formation energy is relative to bcc Ba, fcc Au, black P (measured enthalpies usually start from red P or else from white P, which lies higher) and solid I₂.", "Each spin is spread over several atoms or lies between them. The spin density's absolute value adds up to 1.92 μB per formula unit, and the moments within atomic spheres, without their signs, to 0.44. The state that counts as parallel spins has a net moment of 2.00 μB per formula unit. DFT often gives a metal weak moments that the real one lacks, so this one's may not be real.", "In its magnetic order, a distortion strains the crystal by up to 1.5% and shifts atoms by up to 0.07 Å, which is averaged out in the structure that is given.", "Any gap is under 0.05 eV, as the valence and conduction bands touch or nearly do.", "Its bands, in r²SCAN+rVV10, touch or overlap only slightly, and that functional can close a real gap."], "on_the_method": {"known_error": "On compounds with a large volume per atom in our tests, it missed measured formation enthalpies by 0.06 eV per atom and volumes by 1.7% on average. Its competing phases and elements may have used any of our builds. Put on one zero, their energies agreed within 0.13 meV per atom in nine of ten, but about one magnetic run in fifty ended in another state."}}, "run_times": {"relaxation_and_ground_state": ["The learned potential PET-MAD, first guess at the structure, which DFT may not use (12 atoms): 12 s on 4 vCPUs (AMD EPYC).", "r²SCAN+rVV10 single point (12 atoms, 3×3×3 k-mesh, spin-polarised): 54 s on 4 vCPUs (Intel Xeon).", "r²SCAN+rVV10 single point, 9 runs (light settings): from 8 s (12 atoms, 80 k-points, spin-polarised) to 32 s (24 atoms, 40 k-points, spin-polarised) on 16 vCPUs, summing to 2.6 min.", "r²SCAN+rVV10 relaxation, 4 runs (12 atoms): from 27 s (192 k-points, 2 steps) to 76 s (100 k-points, spin-polarised, 8 steps) on 16 vCPUs (Intel Xeon), summing to 3.1 min.", "r²SCAN+rVV10 single point, 27 runs (spin-polarised, light settings): from 37 s (24 atoms, 21 k-points) to 6.2 min (24 atoms, 18 k-points) on 4 vCPUs (Intel Xeon), summing to 45 min.", "r²SCAN+rVV10 single point, 8 runs (24 atoms, spin-polarised): from 75 s (96 k-points) to 20 min (256 k-points) on 16 vCPUs (Intel Xeon), summing to 37 min.", "r²SCAN+rVV10 relaxation (24 atoms, 96 k-points, spin-polarised, 13 steps): 7.7 min on 16 vCPUs (Intel Xeon).", "r²SCAN+rVV10 single point with band energies, 2 runs (24 atoms, 96 k-points, spin-polarised): 3.5 min (bands at 44 k-points) and 4.9 min (bands at 145 k-points) on 16 vCPUs (Intel Xeon).", "r²SCAN+rVV10 single point with density of states (24 atoms, 24 k-points, 192-point k-mesh for the density of states, spin-polarised): 3.4 min on 16 vCPUs (Intel Xeon).", "r²SCAN+rVV10+SOC single point with density of states (24 atoms, 24 k-points, 192-point k-mesh for the density of states): 46 min on 16 vCPUs (Intel Xeon).", "r²SCAN+rVV10+SOC single point with band energies (24 atoms, 24 k-points, bands at 11 k-points): 43 min on 16 vCPUs (Intel Xeon).", "Together these used 43 vCPU-hours."]}}